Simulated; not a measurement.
{"formula": "Mg5ZnO6", "space_group": "C2/m", "property": "point defect", "of": {"defect": "interstitial O"}, "method": {"name": "HSE06 supercell at one k-point, with the atoms held where r²SCAN left them after a search in PBEsol, and corrected for its size", "program": "VASP 6.6.1, with our DFT code for the band gap and the permittivities, and pydefect 0.10.1 for the correction"}, "notes": ["Charges from +2 to −2 were calculated, in a supercell of 96 atoms whose images lie 10.3 Å apart. There, at one mean-value k-point, away from Γ, VASP relaxed 16 defect structures with PBEsol, and then, with r²SCAN, the best at each charge that the defect held. A relaxation stops, often at its first step in the second functional, once it is predicted to gain under 4 meV more in the first or 8 meV in the second, and that gain is counted. One that runs out of steps may have up to 50 meV left. The size correction (after Kumagai and Oba) uses a static permittivity of 11.3 to 11.4 by axis.", "Each charge's spin was chosen at a k-point that splits degenerate levels, and in PBEsol unless another came close there, so a higher one may be the true one. Only its likeliest places were calculated, so a lower one may have been missed. Only the nearest neighbours are listed, so longer bonds may be left out.", "The remaining notes are on the crystal's structure and ground state.", "The gap in r²SCAN is typically 20 to 30% too narrow, by our tests."], "caution": "Some of these results are doubtful; see the notes after them.", "structure": {"cell": {"a": 5.164, "b": 8.94, "c": 5.163, "beta": 109.51}, "sites": [["Mg", "2a", 0, 0, 0], ["Mg", "4g", 0, 0.3346, 0], ["Mg", "4h", 0, 0.1669, 0.5], ["Zn", "2d", 0, 0.5, 0.5], ["O", "4i", 0.2467, 0, 0.7535], ["O", "8j", 0.2472, 0.1687, 0.2479]], "relaxed_in": "r²SCAN", "starting_structure": "a calculated one from the Alexandria database"}, "values": {"host_band_gap_eV": 5.5, "stable_charges": [1, 0, -2], "transition_levels": [{"charges": "+1/0", "above_valence_band_eV": 0.23, "below_conduction_band_eV": 5.27}, {"charges": "0/-2", "above_valence_band_eV": 4.38, "below_conduction_band_eV": 1.12}]}, "ground_state": {"method": "r²SCAN", "program": "our DFT code", "energy_above_hull_meV_per_atom": 15, "magnetic_order": "none"}, "notes_on_the_results": {"notes": ["VASP then ran HSE06 on four of the defect's structures and on the perfect cell, with the atoms held. Those are the states that were stable in r²SCAN or might become so, and the hybrid hasn't tested any other charge. The valence-band top is the perfect cell's highest level, moved by r²SCAN's step from its k-point to the true top, and the gap of 5.5 eV is HSE06's by our DFT code.", "As the Fermi level rises through the gap, the defect's charge goes from +1 to 0, then −2. (+1/0) lies 0.23 eV above the valence-band top and 5.27 eV below the conduction-band bottom. (0/−2) lies 4.38 eV above the valence-band top and 1.12 eV below the conduction-band bottom. It takes more than one electron at once (negative U), and there the charge −1 lies 0.20 eV higher.", "Counting from the valence-band top, the study from r²SCAN's energies, in the same gap, has (+1/0) at 0.85 eV; (0/−2) at 4.39 eV.", "At a charge of −2, it has 1 Zn at 1.80 Å and 3 Mg at 1.85 Å. At a charge of 0, it has 1 O at 1.44 Å, and one O atom has moved 0.8 Å away from it. At a charge of +1, with one unpaired electron and 57% of the atoms' spin on three O, it has 1 O at 1.40 Å, and one O atom has moved 0.7 Å away from it.", "At a charge of +1, HSE06 leaves a force of 2.1 eV/Å, net of any in the perfect cell, on an atom, so that state might gain up to some tenths of an eV by relaxing.", "HSE06 often makes so wide a gap too narrow, by a few tenths of an eV or, in the widest, by over 2 eV, so levels may lie further from one edge or both than is given, and one just inside the true gap may be missed."], "on_the_method": {"known_error": "This sort of defect wasn't checked systematically, but donors' levels deeper than 0.1 eV were 0.3 eV from measured ones on average, and anion vacancies' 0.5 eV."}}, "run_times": {"this_property": ["Our DFT code, r²SCAN single point (12 atoms, 84 k-points): 6 s on 4 vCPUs (AMD EPYC).", "Our DFT code, HSE06 single point with band energies (12 atoms, 60 k-points, bands at 2 k-points): 35 s on 16 vCPUs (AMD EPYC).", "Our DFT code, r²SCAN single point with band energies (12 atoms, 192 k-points, bands at 4 k-points): 11 s on 4 vCPUs (AMD EPYC).", "Our DFT code, r²SCAN DFPT Γ-point phonons, permittivity and Born charges with their ground state (12 atoms, 84 k-points, further k-points of its own for the field's response): 22 s on 16 vCPUs (AMD EPYC).", "pydefect, finite-size charge corrections, 18 runs: 2 s each on 4 vCPUs, summing to 36 s.", "Its runs, timed or not, include those on the perfect crystal, and the semilocal search for the defect's structures."]}}